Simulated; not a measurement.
{"formula": "Ag3F4", "space_group": "P6_3/m", "property": "shifts of the vibrations at Γ with pressure", "method": {"name": "harmonic modes at Γ, from force constants by displacements in r²SCAN, in cells with 2% less and more volume, with the shape and atoms relaxed, in the same magnetic order", "program": "The DFT code, with our own scripts for the modes and their slopes", "known_error": "In our only test on a metal, Sb, the slope was nearly twice the measured one, while in 14 insulators without moments, half of 62 measured slopes, all under 10 cm⁻¹ per GPa, were met within 0.4."}, "notes": ["A Grüneisen parameter is −d ln ν/d ln V, and a slope is that times the frequency over the bulk modulus, both at zero pressure and 0 K.", "Under 50 cm⁻¹ neither a Grüneisen parameter nor a slope counts as a value, since a small error in the forces can change them much.", "In our tests, two codes' Grüneisen parameters differed by up to 0.15 for lines above 170 cm⁻¹, and mostly by up to 0.4 for those from 90 to 150, and none under 90 was compared. For a line near 90 cm⁻¹ that pressure softens fast, they were −5.9 and −4.4.", "In our tests on 20 non-magnetic metals in r²SCAN, 1.5 times the k-points along each axis changed the highest line's Grüneisen parameter by 3% or less in 18, and by 10 and 14% in the other two.", "The k-points can move a metal's low modes far: in our tests a denser mesh raised one by half in one metal, and made a large imaginary one real in another.", "The remaining notes are on the crystal's structure and ground state.", "Without a U, r²SCAN can turn an insulating oxide or halide with moments into a metal.", "r²SCAN can give a metal moments that are too large, or that the real one lacks, and can choose the wrong order."], "caution": "Some of these results are doubtful; see the notes after them.", "structure": {"cell": {"a": 7.331, "c": 4.608}, "sites": [["Ag", "6h", 0.0334, 0.3642, 0.25], ["F", "2c", "1/3", "2/3", 0.25], ["F", "6h", 0.3361, 0.2719, 0.25]], "relaxed_in": "r²SCAN", "starting_structure": "a calculated one from the Open Quantum Materials Database"}, "values": {"highest_mode_slope_cm-1_per_GPa": 7.9, "highest_mode_gruneisen_parameter": 1.64, "least_gruneisen_parameter_of_modes_from_50_cm-1": -2.3, "modes": [{"frequency_cm-1": 37, "symmetry": "E2g", "allowed_in": "Raman", "gruneisen_parameter": null, "slope_cm-1_per_GPa": null, "kinetic_energy_and_motion": "Ag 86%"}, {"frequency_cm-1": 42, "symmetry": "E1g", "allowed_in": "Raman", "gruneisen_parameter": null, "slope_cm-1_per_GPa": null, "kinetic_energy_and_motion": "Ag 85%, F 15%"}, {"frequency_cm-1": 45, "symmetry": "Bg", "allowed_in": "neither Raman nor infrared", "gruneisen_parameter": null, "slope_cm-1_per_GPa": null, "kinetic_energy_and_motion": "Ag 61%, F 39%"}, {"frequency_cm-1": 52, "symmetry": "Bu", "allowed_in": "neither Raman nor infrared", "gruneisen_parameter": -0.2, "slope_cm-1_per_GPa": -0.2, "kinetic_energy_and_motion": "Ag 96%"}, {"frequency_cm-1": 60, "symmetry": "E2u", "allowed_in": "neither Raman nor infrared", "gruneisen_parameter": -1.6, "slope_cm-1_per_GPa": -1.4, "kinetic_energy_and_motion": "Ag 87%"}, {"frequency_cm-1": 71, "symmetry": "Ag", "allowed_in": "Raman", "gruneisen_parameter": 1.4, "slope_cm-1_per_GPa": 1.6, "kinetic_energy_and_motion": "Ag 99%"}, {"frequency_cm-1": 76, "symmetry": "E2g", "allowed_in": "Raman", "gruneisen_parameter": 3.2, "slope_cm-1_per_GPa": 3.7, "kinetic_energy_and_motion": "Ag 74%, F 26%"}, {"frequency_cm-1": 90, "symmetry": "E1u", "allowed_in": "infrared", "gruneisen_parameter": 2.5, "slope_cm-1_per_GPa": 3.4, "kinetic_energy_and_motion": "Ag 87%"}, {"frequency_cm-1": 117, "symmetry": "Bu", "allowed_in": "neither Raman nor infrared", "gruneisen_parameter": 3.0, "slope_cm-1_per_GPa": 5.3, "kinetic_energy_and_motion": "F 77%, Ag 23%"}, {"frequency_cm-1": 117, "symmetry": "Ag", "allowed_in": "Raman", "gruneisen_parameter": 1.4, "slope_cm-1_per_GPa": 2.5, "kinetic_energy_and_motion": "Ag 75%, F 25%"}, {"frequency_cm-1": 120, "symmetry": "E2g", "allowed_in": "Raman", "gruneisen_parameter": 1.1, "slope_cm-1_per_GPa": 1.9, "kinetic_energy_and_motion": "F 81%, Ag 19%"}, {"frequency_cm-1": 120, "symmetry": "Au", "allowed_in": "infrared", "gruneisen_parameter": -2.3, "slope_cm-1_per_GPa": -4.1, "kinetic_energy_and_motion": "F 96%"}, {"frequency_cm-1": 125, "symmetry": "E1u", "allowed_in": "infrared", "gruneisen_parameter": 0.9, "slope_cm-1_per_GPa": 1.6, "kinetic_energy_and_motion": "F 90%"}, {"frequency_cm-1": 133, "symmetry": "Bg", "allowed_in": "neither Raman nor infrared", "gruneisen_parameter": -1.4, "slope_cm-1_per_GPa": -2.8, "kinetic_energy_and_motion": "F 73%, Ag 27%"}, {"frequency_cm-1": 157, "symmetry": "Bu", "allowed_in": "neither Raman nor infrared", "gruneisen_parameter": -0.1, "slope_cm-1_per_GPa": -0.3, "kinetic_energy_and_motion": "Ag 63%, F 37%"}, {"frequency_cm-1": 157, "symmetry": "Ag", "allowed_in": "Raman", "gruneisen_parameter": 0.9, "slope_cm-1_per_GPa": 2.2, "kinetic_energy_and_motion": "F 96%"}, {"frequency_cm-1": 233, "symmetry": "E2g", "allowed_in": "Raman", "gruneisen_parameter": 3.2, "slope_cm-1_per_GPa": 11.3, "kinetic_energy_and_motion": "F 98%; stretches Ag–F"}, {"frequency_cm-1": 235, "symmetry": "E1u", "allowed_in": "infrared", "gruneisen_parameter": 3.06, "slope_cm-1_per_GPa": 10.9, "kinetic_energy_and_motion": "F 97%; stretches Ag–F"}, {"frequency_cm-1": 270, "symmetry": "Au", "allowed_in": "infrared", "gruneisen_parameter": 1.31, "slope_cm-1_per_GPa": 5.4, "kinetic_energy_and_motion": "F 85%; stretches Ag–F"}, {"frequency_cm-1": 273, "symmetry": "Ag", "allowed_in": "Raman", "gruneisen_parameter": 2.84, "slope_cm-1_per_GPa": 11.8, "kinetic_energy_and_motion": "F 78%, Ag 22%; stretches Ag–F"}, {"frequency_cm-1": 278, "symmetry": "Bu", "allowed_in": "neither Raman nor infrared", "gruneisen_parameter": 2.7, "slope_cm-1_per_GPa": 11.4, "kinetic_energy_and_motion": "F 82%, Ag 18%; stretches Ag–F"}, {"frequency_cm-1": 281, "symmetry": "E1g", "allowed_in": "Raman", "gruneisen_parameter": 1.35, "slope_cm-1_per_GPa": 5.8, "kinetic_energy_and_motion": "F 85%, Ag 15%; stretches Ag–F"}, {"frequency_cm-1": 288, "symmetry": "E2u", "allowed_in": "neither Raman nor infrared", "gruneisen_parameter": 1.29, "slope_cm-1_per_GPa": 5.7, "kinetic_energy_and_motion": "F 87%; stretches Ag–F"}, {"frequency_cm-1": 301, "symmetry": "Bg", "allowed_in": "neither Raman nor infrared", "gruneisen_parameter": 1.32, "slope_cm-1_per_GPa": 6.0, "kinetic_energy_and_motion": "F 87%; stretches Ag–F"}, {"frequency_cm-1": 316, "symmetry": "E1u", "allowed_in": "infrared", "gruneisen_parameter": 1.63, "slope_cm-1_per_GPa": 7.8, "kinetic_energy_and_motion": "F 81%, Ag 19%; stretches Ag–F"}, {"frequency_cm-1": 317, "symmetry": "E2g", "allowed_in": "Raman", "gruneisen_parameter": 1.64, "slope_cm-1_per_GPa": 7.9, "kinetic_energy_and_motion": "F 80%, Ag 20%; stretches Ag–F"}], "bulk_modulus_GPa": 66, "percent_change_of_axes_for_1_percent_of_volume": {"a": 0.44, "c": 0.13}}, "ground_state": {"method": "r²SCAN", "program": "dft", "energy_above_hull_meV_per_atom": 27, "magnetic_order": "ferromagnetic", "kind_of_order_is_decided_in_this_method": false}, "notes_on_the_results": {"notes": ["If it's really a metal, free electrons largely hide the infrared lines.", "A separate calculation of its harmonic spectrum, by frozen waves, found no imaginary mode at its own wavevectors.", "The remaining notes are on the crystal's structure and ground state.", "The crystal lies 27 meV per atom above another structure of this formula, one built by analogy with a form of ErAg₅F₈, in space group I-42d.", "The magnetic order is undecided, since the lowest states are too close to rank with confidence."]}, "run_times": {"this_property": ["r²SCAN relaxation in a fixed cell, 5 runs (14 atoms, 539 k-points, spin-polarised): from 23 s to 31 s (both of those: 3 steps) on 16 vCPUs, summing to 2.3 min.", "r²SCAN finite-difference Γ-point phonons with their ground state, 3 runs (14 atoms, 539 k-points, spin-polarised): 14 to 20 min each on 16 vCPUs (Intel Xeon), summing to 49 min.", "Together these used 14 vCPU-hours."]}}